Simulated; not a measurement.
{"material": "amorphous Si₃₆H₃₅N₂₉ at 2.274 g/cm³", "nominal_atomic_percent": {"H": 35.0, "N": 29.0, "Si": 36.0}, "how_its_cells_were_made": "Learned potentials (NEPs) cooled 6 melts of about 131 atoms (starting temperature 3300 to 3600 K) at 7.1 to 30 K/ps, at the stated density. Of several coolings of each, the amorphous one of lowest energy was annealed by the learned potential PET-MAD. The amorphous ones were 6 from the NEP fitted to PBEsol. VASP, in r²SCAN+rVV10 without spin, then relaxed each glass's atoms at 0 K. Springs hindered gas molecules from forming while it was hot. The density is an input. So fast a quench leaves far more dangling bonds than a real film has, and the composition may really crystallise or unmix.", "cells": 6, "density": {"method": "It's an input.", "g_per_cm3": 2.27}, "pressure": {"method": "The static pressure at that density, in r²SCAN+rVV10 by our DFT code.", "known_error": "It was within 1.5 GPa of VASP's in 19 films. It depends on the quench, and isn't a prediction of a deposited film's stress.", "gpa": 3.0}, "thermal_conductivity": {"method": "Calculated by the harmonic theory of Allen and Feldman, in r²SCAN+rVV10 without spin, by our plane-wave PAW DFT code. That relaxed each cell's atoms again at its volume, to 0.003 eV/Å, and found its force constants by perturbation theory, at 500 eV and the k-point (¼, ¼, ¼). They were interpolated to 4×4×4 wavevectors, with the long-ranged forces of the Born charges. Those forces are left out in cell 2, where the filled and empty levels at that k-point, which may be a defect's, lie within 0.5 eV, and the levels there are smeared by 0.05 eV. A mode's diffusivity sums its couplings to the others by the heat flux, and we gave that sum's delta function a Gaussian's standard deviation of 1.7 to 1.8 meV, which is four spacings of the lower half of the modes. The modes have Bose–Einstein statistics, and the structure is frozen at every temperature. Anharmonicity, the long free paths of sound waves, any electrons' heat and a film's interfaces are left out.", "known_error": "It failed its check, and can read far too low. For 17 films of silicon nitride, silicon and carbon at room temperature, it gave a median 0.7 of the measured value, and 0.4 to 1.0 for eight in ten. It told them apart no better than one constant does. Hydrogenated silicon came out at a third of the measured value, and a bulk diamond-like carbon at under a tenth. Three carbon films read 0.8 to 1.5 at room temperature, and 0.4 to 0.9 at 100 K.", "numerical_tests": "In tests on ten networks' cells, more k-points moved the value at 300 K by 1% or less, and the Born charges' forces by up to 3%. Twice the atoms raised silicon's by 11%. VASP's force constants, with our own sum, agreed within about 1% in one cell.", "cautions": ["Some of these results are doubtful; see the notes after them."], "at_300_k_w_per_m_k": 0.773, "its_standard_error_over_the_cells": 0.01, "by_cell_at_300_k_w_per_m_k": {"1": 0.793, "2": 0.776, "3": 0.785, "4": 0.755, "5": 0.735, "6": 0.795}, "thermal_diffusivity_at_300_k_mm2_per_s": 0.409, "by_temperature_w_per_m_k": {"100 K": 0.345, "150 K": 0.501, "200 K": 0.616, "250 K": 0.704, "300 K": 0.773, "400 K": 0.871, "500 K": 0.933, "600 K": 0.973}, "notes_on_the_results": {"cautions": ["In cell 4, halving or doubling the Gaussian changes the value at 100 K by 10%."]}}, "minimum_thermal_conductivity": {"method": "Cahill and Pohl's formula, for comparison, with the speeds of sound from Voigt's averages of VASP's r²SCAN+rVV10 elastic constants. For those a learned potential proposed how the ions follow a strain.", "known_error": "For 17 films, the value at 300 K was a median 0.75 of the measured one, and 0.55 to 1.5 for eight in ten. It told them apart no better than one constant does.", "longitudinal_and_transverse_speeds_km_per_s": [7.5, 4.2], "at_300_k_w_per_m_k": 1.4, "at_high_temperature_w_per_m_k": 1.8}, "thermodynamics": {"method": "Our harmonic sums over the same r²SCAN+rVV10 modes of our DFT code, at constant volume.", "known_error": "They weren't checked against measurements. They leave out anharmonicity, expansion, the glass transition and the configurational entropy.", "heat_capacity_j_per_g_k": {"100 K": 0.234, "150 K": 0.399, "200 K": 0.557, "250 K": 0.703, "300 K": 0.832, "400 K": 1.03, "500 K": 1.18, "600 K": 1.28}, "vibrational_entropy_at_300_k_j_per_k_and_mole_of_atoms": 9.76, "zero_point_energy_mev_per_atom": 147.0}, "vibrations": {"method": "Our sums over the same harmonic r²SCAN+rVV10 modes and Allen–Feldman diffusivities of our DFT code, with the cells pooled. A participation ratio is 1 where all atoms share a mode's energy equally.", "known_error": "They weren't checked against measurements. In four cells of various glasses, VASP's wavenumbers agreed within about 5 cm⁻¹ (root mean square). So small a cell describes the lowest band poorly, and overstates a localised mode's participation ratio.", "columns": ["per cent of the modes", "their mean diffusivity in mm²/s", "per cent of the conductivity at 300 K", "their mean participation ratio at Γ", "per cent of the infrared intensity at Γ, by the Born charges of cells 1, 3, 4, 5 and 6"], "by_wavenumber_per_cm": {"0 to 200": [10.5, 0.756, 38.7, 0.27, 0.3], "200 to 400": [19.0, 0.467, 37.9, 0.35, 2.0], "400 to 600": [14.2, 0.269, 12.5, 0.28, 5.9], "600 to 800": [15.0, 0.144, 4.7, 0.21, 19.2], "800 to 1000": [22.3, 0.177, 5.1, 0.24, 53.5], "1000 to 1200": [7.3, 0.16, 1.0, 0.14, 8.0], "1800 to 2000": [0.1, 0.018, 0.0, 0.01, 0.6], "2000 to 2200": [1.9, 0.005, 0.0, 0.01, 2.4], "2200 to 2400": [9.4, 0.007, 0.0, 0.02, 6.9], "2400 to 2600": [0.2, 0.0, 0.0, 0.01, 0.1]}}, "dielectric_response": {"method": "Perturbation theory in r²SCAN+rVV10 by our DFT code, on a shifted 2×2×2 mesh, with the ions' part from the harmonic modes at Γ. One soft mode can dominate that part in a cell, so these are medians over cells 1, 3, 4, 5 and 6.", "known_error": "These weren't checked against measurements, and defect levels in a quenched cell's gap can inflate them. In 16 cells the electronic constant was a median 7% above that of a method in VASP, and the static one 11%.", "electronic_dielectric_constant": 4.25, "static_dielectric_constant": 6.83, "mean_born_charges_e": {"H": -0.46, "N": -2.52, "Si": 2.48}}, "run_times": ["r²SCAN+rVV10 relaxation, perturbation theory with a field and Allen–Feldman sums in our DFT code, 5 runs (131 to 132 atoms): 878 to 949 s each on 16 vCPUs (AMD EPYC).", "r²SCAN+rVV10 relaxation, perturbation theory and Allen–Feldman sums in our DFT code (131 atoms): 801 s on 16 vCPUs (AMD EPYC)."]}